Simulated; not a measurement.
{"step": "RhCp(CO)2* → RhCp(CO)* + CO*", "covered_by": "O*, 16 in the cell, or 10.2 a nm²", "abbreviations": {"Cp": "cyclopentadienyl, C5H5"}, "face": "Rh(111)", "about": "Part of a network of reactions for the thermal atomic layer deposition of Rh on itself. The slab was cut from the crystal at rev-vdW-DF2's lattice (a = 3.811 Å), and is 6.6 Å thick, with its lowest 50% of atoms held. In rev-vdW-DF2's tests of this slab with Cl, CO and an adatom, a finer k-mesh than the energies' moved an energy of adsorption by up to 0.01 eV (0.6%), a wider cell (where the site was the same) by 0.04 eV (2.1%), and more held layers by 0.06 eV (3.0%), where the percentages are of those energies' mean size. The clean slab has no moment in rev-vdW-DF2, but r²SCAN+rVV10 has a magnetic state that is 3 meV an atom lower, which isn't used.", "method": "Plane-wave PAW DFT in our DFT code. rev-vdW-DF2 made the structures and vibrations, from starts that learned potentials proposed, and r²SCAN+rVV10, optB88-vdW and RPBE are single points on those structures. optB88-vdW is close kin to rev-vdW-DF2, so their agreement shows little. RPBE has no dispersion, so it binds large fragments too weakly, to the slab and to each other. A star marks what is adsorbed. Energies are electronic, with no zero-point energy unless they say so. PET-MAD ran with D3 dispersion. The slab is Rh100, with its lowest 50 atoms held, in a cell of 1.57 nm² by 25 Å, with a dipole correction. Its k-mesh is 2×2 shifted for structures and 3×3 for energies, which are extrapolated from a Gaussian smearing of 0.2 eV. Each energy had a search for lower electronic states. rev-vdW-DF2's also tested for a magnet, and the other methods have spin only where it found one. In a bond or a structure the slab's atoms are marked (s) and the layer's (l), and z is from the slab's highest atom under the layer alone. Atoms count as bonded within 1.22 times the sum of their covalent radii plus 0.1 Å, and hollows of different stacking aren't told apart. Wavenumbers are with the slab held still, so by the reduced mass the stretch of a bond to one of its atoms is too low, by up to about half where that atom is much the lighter. The layer is held still too, so the stretch of a heavy atom's bond to one of its light atoms can be several times too low. The layer's copies are spectators, and whatever the equation names is added to them. Every structure has that same count, which stay whole on the slab but are arranged anew, and its energy is taken against the layer alone, as its own search arranged it, which needn't be the lowest way. What is added can squeeze the spectators into the rest of a small cell, which can cost more than on a wide face at this coverage. Only a metal atom that is added, bare or in a complex, may bond to spectators, and not if one of its ligands is their like. Any other bond to one counts as another species, and so as another step. Whether such a layer would form, or last at a process's temperature, isn't tested here. Each reactant and product is at its lowest found, in a cell of its own with the whole layer. But RhCp(CO)2* was sought by landing the free molecule, so a lower form may lie behind a barrier. A path may pass through such a form, and the values still count from the given one.", "the_layer_alone_in_rev-vdW-DF2": {"copies_by_their_bonds": {"O to 3 Rh": 16}}, "search": "The learned potential PET-MAD began 18 scans and 40 guesses with the bonds half made, tried tops in 64 further arrangements of the spectators, and refined the lowest. Another search began from a low pose of RhCp(CO)2* that DFT had relaxed. DFT tried only the lowest few paths, and a lower one may exist. Moves between sites, of the spectators too, are taken to be faster than the step.", "known_errors": ["Against 15 barriers of small molecules on Ru, Rh, Ir and NiAl, derived from measurements (three are those of functionals that match molecular beams, one of them RPBE), the mean absolute error was 0.41 eV (46% of the mean size) in rev-vdW-DF2, 0.50 (55%) in r²SCAN+rVV10, 0.35 (39%) in optB88-vdW and 0.16 (18%) in RPBE. On average rev-vdW-DF2 put the 7 from the gas 0.56 eV (77%) too low, the 5 splittings on the surface 0.29 eV (31%) too low and the 3 recombinations 0.28 eV (22%) too high. In rev-vdW-DF2, 29 differences between them of over 0.2 eV (0.87 on average) were 58% off, and 86% had the right sign. So rev-vdW-DF2 missed our pass mark (0.2 eV and 25%, with differences under 50% off and 85% right in sign). RPBE met it. Trends between faces are barely tested. No measured case had a halogen, a precursor or a large ligand, or was on Mo or a silicide.", "In all 26 whole reactions that were checked against tabulated enthalpies (of metal halides, carbonyls and RuO₄), all four methods put the way from the gaseous precursor to the film too far uphill, by a mean 1.6 to 1.9 eV a molecule (47% to 57% of the mean size). Their spread doesn't show this error, and how it's shared among the steps is unknown.", "That check is of clean faces. Among spectators only two values were checked, water's binding among O on Ru and CO's barrier to burning among O on Rh (with 0.44 of a layer, against the measured 0.5), and the mean absolute error was 0.18 eV (20% of the mean size) in rev-vdW-DF2, 0.33 (37%) in r²SCAN+rVV10, 0.18 (21%) in optB88-vdW and 0.27 (30%) in RPBE. These are too few for a pass.", "A lower arrangement may exist. A fragment that is no step's reactant has seldom had such a start.", "Of 161 random states and tops on covered faces, a search twice as long from another seed found one lower by over 0.1 eV for 29 (18%), by 1.12 eV at most, and only a higher one for 25. It found one for 1 of the 2 that had none.", "In 14 random cases with no spin in the narrower cells, VASP's r²SCAN+rVV10 gave the saddles' heights over their two ends within 0.008 eV of this program's on average (1.0% of their mean size), and 0.04 eV at worst."], "outcome": "The top is a saddle that was converged on DFT's forces, with a negative curvature along its mode. DFT relaxations from its two sides gave the structures before and after it. Those could stop at 0.05 eV/Å, so either may be a shelf and no true minimum.", "top_above_the_reactants_eV": {"covered": {"rev-vdW-DF2": 0.28, "r²SCAN+rVV10": 0.24, "optB88-vdW": 0.28, "RPBE": 0.25, "range": "0.04 eV, 15% of their mean size (0.04 eV without RPBE)"}, "clean": {"rev-vdW-DF2": 0.05, "r²SCAN+rVV10": 0.04, "optB88-vdW": 0.05, "RPBE": 0.03}}, "top_above_the_free_molecule_eV": {"covered": {"rev-vdW-DF2": -2.01, "r²SCAN+rVV10": -2.76, "optB88-vdW": -2.05, "RPBE": 0.39, "range": "3.15 eV, 175% of their mean size (0.75 eV without RPBE)", "signs": "differ, but only by RPBE's"}, "clean": {"rev-vdW-DF2": -3.12, "r²SCAN+rVV10": -3.6, "optB88-vdW": -3.13, "RPBE": -1.39}}, "rise_of_the_top_from_the_clean_face_eV": {"rev-vdW-DF2": 1.11, "r²SCAN+rVV10": 0.84, "optB88-vdW": 1.08, "RPBE": 1.78, "range": "0.94 eV, 78% of their mean size (0.27 eV without RPBE)", "signs": "agree"}, "entrance": "PET-MAD pressed the molecule through the layer onto the slab and lifted it off in several ways, and DFT relaxed only the highest point of the lowest one or two, with the height of its centre held and springs that keep its bonds from stretching far, which can raise it. A point whose layer then moved by over 0.8 Å is passed over, so the easiest way in may be lower. It lay 3.1 Å from the slab, and at -0.55 eV against the free molecule in rev-vdW-DF2. So no clear barrier over the gas was seen, but the potential may hide one further in.", "rates": {"about": "By transition-state theory, at kT/h over the highest in free energy of the top and the two sides, with no tunnelling, diffusion or count of equivalent paths. Where two fragments meet, a constant is per site, and is to be multiplied by both coverages. The adsorbate's atoms vibrate harmonically on a rigid slab, with imaginary modes and those under 50 cm⁻¹ raised to that, which understates the entropy of what is loosely bound. They leave out the layer's own vibrations and the entropy of its arrangements. The products apart have no energy here, so no rise to them is counted.", "°C": [200, 300, 400], "forward": {"rev-vdW-DF2_zero_point_change_to_the_top_eV": 0.0, "rev-vdW-DF2_prefactor_over_the_top_at_300_°C_per_s": "3.0e+12", "log10_rate_constant_per_s": {"rev-vdW-DF2": [9.6, 10.1, 10.4], "r²SCAN+rVV10": [10.0, 10.4, 10.7], "optB88-vdW": [9.6, 10.1, 10.4], "RPBE": [9.8, 10.3, 10.6], "range": [0.4, 0.3, 0.3], "range_without_RPBE": [0.4, 0.3, 0.3]}}, "from_the_gas": {"about": "Of an ideal gas that is trapped at every collision, and then either leaves or takes this step, on 15 sites a nm². It assumes a free way to where the path begins, which may be a ready hole in the layer, so the real chance may be orders of magnitude lower.", "collisions_per_site_and_s_at_10_Pa": [5400.0, 4900.0, 4500.0], "log10_chance_per_collision_if_the_way_in_is_free": {"rev-vdW-DF2": [0.0, 0.0, 0.0], "r²SCAN+rVV10": [0.0, 0.0, 0.0], "optB88-vdW": [0.0, 0.0, 0.0], "RPBE": [-11.5, -10.6, -9.9], "range": [11.5, 10.6, 9.9], "range_without_RPBE": [0.0, 0.0, 0.0]}}}, "in_rev-vdW-DF2": {"apart": {"RhCp(CO)2*": "Rh to 3 Rh; C to 1 Rh (×2)"}, "along_the_path": {"before": {"eV_against_the_top_on_the_structures_mesh": -0.27, "parting_Rh1–C14_Å": 2.07, "bonded": "Rh to 3 Rh; C to 1 Rh (×2)"}, "top": {"eV_against_the_top_on_the_structures_mesh": 0.0, "parting_Rh1–C14_Å": 3.01, "bonded": "Rh to 3 Rh; C to 1 Rh (×2)"}, "after": {"eV_against_the_top_on_the_structures_mesh": -0.09, "parting_Rh1–C14_Å": 3.3, "bonded": "Rh to 3 Rh; C to 1 Rh (×2)"}}, "at_the_top": {"bonds_to_the_slab_Å": {"Rh1–Rh(s)": [2.5, 2.7, 3.07], "C12–Rh(s)": [1.99], "C14–Rh(s)": [1.85]}, "own_bonds_Å": {"Rh1–C2": 2.24, "Rh1–C4": 2.23, "C2–C4": 1.42, "Rh1–C6": 2.21, "C4–C6": 1.45, "Rh1–C8": 2.24, "C6–C8": 1.43, "Rh1–C10": 2.21, "C2–C10": 1.44, "C8–C10": 1.44, "Rh1–C12": 2.03, "C12–O13": 1.17, "C14–O15": 1.16}, "bader_charge_e": 0.4, "bader_charges_e": {"Rh1": 0.42, "C2": -0.05, "C4": -0.06, "C6": -0.06, "C8": -0.07, "C10": -0.06, "C12": 0.86, "O13": -1.06, "C14": 0.97, "O15": -1.09}, "work_function_eV": {"the_layer_alone": 6.56, "with_it": 5.38}, "wavenumbers_cm-1": "52i 57 75 83 90 93 132 139 157 255 311 325 336 340 398 414 433 436 463 535 545 798 802 822 844 872 922 925 983 1005 1038 1048 1105 1247 1322 1335 1394 1415 1852 1970 3140 3147 3154 3158 3166", "to_the_nearest_spectators_Å": ["H9–O(l) 2.60", "O13–O(l) 2.75", "O13–O(l) 2.79"], "structure_Å": "Rh1 0.00 0.00 1.98; C2 0.70 0.21 4.10; H3 1.56 -0.36 4.46; C4 -0.65 -0.23 4.10; H5 -1.02 -1.17 4.48; C6 -1.44 0.79 3.46; H7 -2.52 0.76 3.28; C8 -0.58 1.86 3.08; H9 -0.87 2.79 2.60; C10 0.76 1.48 3.44; H11 1.66 2.06 3.23; C12 0.94 -1.80 1.90; O13 1.32 -2.53 2.73; C14 -2.31 -1.91 1.73; O15 -2.65 -2.17 2.80; Rh(s) 0.77 -1.58 -0.07; Rh(s) -0.54 0.76 -0.34; Rh(s) 2.11 0.72 -0.13; Rh(s) -1.86 -1.58 -0.03; O(l) -1.90 4.59 1.02; O(l) 0.83 -4.64 1.03; O(l) 3.51 -3.14 1.13"}}, "notes": ["In RPBE the reactant lies above the free molecule at this structure, so barriers and rates from that state mean little there."], "doubts": ["Some of these results are doubtful; see the notes after them."], "notes_on_the_results": {"doubts": ["On PET-MAD 7 of 64 starts of RhCp(CO)2* on the clean face broke up, so it may split as it lands. Its state is only the lowest that stayed whole."]}, "run_times": ["a search for a fragment's layers with the learned potential PET-MAD (133 atoms): 1,316 s on 16 vCPUs (AMD EPYC).", "anneals by molecular dynamics, and relaxations with a learned potential, and not DFT (116 atoms): 147 s on one shared H100.", "relaxations with a learned potential, and not DFT (116 atoms): 1 s on one shared H100.", "rev-vdW-DF2 relaxation of a slab in our DFT code, 4 runs (116 atoms): 80 to 96 s each on 16 vCPUs (AMD EPYC).", "rev-vdW-DF2 single point on a slab in our DFT code, with a search for lower electronic states, 4 runs (116 to 131 atoms): 46 to 1,663 s each on 16 vCPUs (AMD EPYC).", "a search for a fragment's poses with the learned potential PET-MAD (115 atoms): 945 s on 16 vCPUs (AMD EPYC).", "a search for a step's saddles with the learned potential PET-MAD, 3 runs (115 to 131 atoms): 1,141 to 2,346 s each on 16 vCPUs (AMD EPYC, Intel Xeon).", "a search for a fragment's poses among spectators with the learned potential PET-MAD (131 atoms): 1,584 s on 16 vCPUs (AMD EPYC).", "rev-vdW-DF2 search for a saddle and its ends in our DFT code, with the learned potential PET-MAD choosing the steps, 2 runs (131 atoms): 2,522 to 2,839 s each on 16 vCPUs (AMD EPYC, Intel Xeon).", "r²SCAN+rVV10 single point on a slab in our DFT code, with a search for lower electronic states, 2 runs (116 to 131 atoms): 272 to 549 s each on 16 vCPUs (AMD EPYC).", "optB88-vdW single point on a slab in our DFT code, with a search for lower electronic states, 2 runs (116 to 131 atoms): 91 to 204 s each on 16 vCPUs (AMD EPYC).", "RPBE single point on a slab in our DFT code, with a search for lower electronic states, 2 runs (116 to 131 atoms): 90 to 140 s each on 16 vCPUs (Intel Xeon).", "rev-vdW-DF2 force constants of an adsorbate by finite differences in our DFT code, 3 runs (131 atoms): 1,237 to 1,813 s each on 16 vCPUs (AMD EPYC)."]}